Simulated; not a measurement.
{"film": "amorphous In–Ga–Zn oxide (In:Ga:Zn = 5:1:3)", "defect": "an oxygen vacancy", "method": "Plane-wave PAW DFT in VASP 6.6.1, with the potentials In_d, Ga_d_GW, Zn, O and H, at 450 eV, in a periodic amorphous cell of about 72 metal atoms, made self-consistent at the one k-point (¼, ¼, ¼). Each run begins with a rough one in PBEsol, which in a charged cell gives a BRMIX warning, as it starts from neutral atoms. Every run is a single point at a structure that r²SCAN relaxed in our DFT code, in a cell that a learned potential had quenched. A defect's structure is a minimum from a search about one site. It needn't be the lowest there, nor its charge the stable one. The cell has one defect for about 100 O, and a uniform background cancels any charge. Its O are matched to the perfect film's by the least movement, which also names any vacant site, and a distance from the defect is from the nearest of that site and its H. r²SCAN and LAK are meta-GGAs, and HSE06 is a screened hybrid. A quadrupole coupling, as NMR sees it, is C_Q = eQV_zz/h, where V_zz is the largest principal value in size of the electric field gradient at the nucleus, with the atoms at rest and no spin. η is that tensor's asymmetry, from 0 to 1, and near 1 the sign of C_Q means little. Q is 2.85783 for ²H, −25.58 for ¹⁷O, 772 for ¹¹⁵In, 107 for ⁷¹Ga and 122 for ⁶⁷Zn, in mb (Pyykkö, Mol. Phys. 116, 1328, 2018), the last good to 8%. The cores are frozen, so their polarisation is left out. The atoms described are any H, any hydroxyl's O, the nearest metal to any H on metal and, where electrons are trapped, the nearby metal or pair of metals whose spheres gain most s electrons in r²SCAN. Beside an H, those must also match the metals that hold the electrons in our DFT code. If that leaves no O or no metal, the most changed one is added, which is that within 4 Å whose 1s level the defect moves most, up or down. In, Ga and Zn count as bonded to O within 2.65, 2.35 and 2.5 Å, and to H within 2.45, 2.2 and 2.25, and H to O within 1.3.", "film's_making": "The film is modelled by 6 cubic, periodic and stoichiometric cells of 168 atoms, with no surface and no hydrogen of their own. A learned potential cooled each from a melt, at 10 K/ps from 1,900 to 700 K, at no pressure. 2 more of this film's cells were dropped for beginning to crystallise. r²SCAN relaxed the cells to zero pressure, though a cube keeps a shear stress of about 1 GPa, and aged them: it put a vacancy (neutral, and +2) or a proton at each O, or a hydride beside each metal atom, relaxed, undid that and relaxed again, and kept any form that was over 0.04 eV lower with no O–O or metal–metal bond. A wider search can still find lower ones. A sputtered or ALD film isn't made so, and its structure may differ.", "known_errors": "Against PySCF's r²SCAN with all electrons in 11 small molecules, the gradients at In, Ga and Zn were on average 10 to 12% too small with the usual potentials, and 2 to 4% with semicore ones, which free the next s and p shells. With either they were about 4% too small at O, and 3% too large at H. In four cells of amorphous InGaZnO₄, semicore potentials raised In's by 10%, Ga's by 9% and Zn's by 4%. No value here is corrected for that. In five defects' cells with the usual potentials, a cutoff of 600 eV or four k-points moved an element's in r²SCAN by under 1% on average. No larger cell was tried, and no second code has repeated a film.", "lab_check": "Against seven measured couplings of Zn, Ga and O in crystalline oxides and hydroxides, r²SCAN's median miss was 20%, which misses our bar of 15%, LAK's 20% and HSE06's 18%. r²SCAN's were 20 to 26% too small at three Ga, 43% at the one Zn, and up to 17% too large at three O. With semicore potentials, which we tried afterwards, its median miss was 18%. We found none at In or H, or in a film.", "series": "Quadrupole couplings: oxygen vacancies in amorphous In–Ga–Zn oxide (In:Ga:Zn = 5:1:3)", "cell": {"name": "cell 4, site 84", "atoms_with_no_defect": "In40 Ga8 Zn24 O96", "side_Å": 13.02, "film's_density_g/cm³": 6.31}, "charge": "0", "metals_about_the_vacant_site_in_the_perfect_film": "In2Zn2", "atoms_within_4_Å_of_the_defect_or_described_below,_by_their_numbers_in_this_cell,_xyz_in_Å": "the vacant site: 0.00 0.00 0.00; Zn 65: 0.05 0.67 1.53; Zn 68: -1.78 -0.40 0.19; In 4: 0.22 1.99 -1.36; O 144: 0.69 2.45 0.75; In 1: 2.56 -0.49 -0.62; Zn 54: 0.51 -1.99 1.80; O 78: -0.86 0.75 -2.65; O 132: 2.14 1.29 -1.60; O 95: 1.99 -2.26 0.36; O 97: 1.27 -0.38 2.75; O 148: 1.48 -1.53 -2.28; O 134: -1.44 -1.93 2.08; Ga 43: -0.10 -0.94 -3.05; O 149: -1.28 0.92 2.96; O 129: -3.34 0.85 0.35; O 133: -1.56 3.05 -0.86; O 127: 3.44 0.79 0.87; O 98: -1.46 -2.07 -2.65; O 119: -3.18 -1.88 -0.05; Zn 58: 1.50 -3.26 -1.38", "about_this_form": ["In r²SCAN this form's highest filled level lies 0.3 to 0.7 eV under the conduction edge. "], "nuclei": [{"nucleus": "¹⁷O of atom 134", "is": "the most changed O within 4 Å", "neighbours_(and_how_many_O_each_metal_has)": "Ga at 1.85 Å (4 O), Zn at 1.97 Å (4 O), In at 2.11 Å (5 O), Zn at 2.46 Å (3 O)", "from_the_defect_Å": 3.19, "in_the_perfect_film": "Ga at 1.87 Å (4 O), Zn at 1.98 Å (4 O), In at 2.14 Å (5 O), Zn at 2.31 Å (4 O)", "moved_from_there_Å": 0.17, "in_the_perfect_film_in_r²SCAN": {"C_Q_MHz": 3.73, "η": 0.24}, "C_Q_MHz": {"r²SCAN": 4.38, "LAK": 4.11, "HSE06": 4.6}, "η": {"r²SCAN": 0.21, "LAK": 0.23, "HSE06": 0.23}}, {"nucleus": "⁶⁷Zn of atom 68", "is": "a metal with a share of the trapped electrons", "neighbours": "O at 2.00, 2.05 and 2.46 Å; nearest metal Zn at 2.51 Å", "from_the_defect_Å": 1.84, "in_the_perfect_film": "O at 1.91, 1.98, 2.00 and 2.31 Å; nearest metal Ga at 2.92 Å", "moved_from_there_Å": 0.14, "s_electrons_gained_in_r²SCAN": 0.09, "in_the_perfect_film_in_r²SCAN": {"C_Q_MHz": 35.0, "η": 0.77}, "C_Q_MHz": {"r²SCAN": 30.5, "LAK": 31.4, "HSE06": 31.4}, "η": {"r²SCAN": 0.61, "LAK": 0.64, "HSE06": 0.66}}, {"nucleus": "⁶⁷Zn of atom 65", "is": "a metal with a share of the trapped electrons", "neighbours": "O at 1.97, 2.02 and 2.04 Å; nearest metal Zn at 2.51 Å", "from_the_defect_Å": 1.67, "in_the_perfect_film": "O at 1.94, 1.98, 1.98 and 1.98 Å; nearest metal Zn at 2.88 Å", "moved_from_there_Å": 0.37, "s_electrons_gained_in_r²SCAN": 0.06, "in_the_perfect_film_in_r²SCAN": {"C_Q_MHz": 16.6, "η": 0.82}, "C_Q_MHz": {"r²SCAN": -10.4, "LAK": -10.4, "HSE06": -10.7}, "η": {"r²SCAN": 0.17, "LAK": 0.09, "HSE06": 0.1}}], "other_atoms_within_4_Å": {"columns": "the atom (and its neighbours), its distance from the defect in Å, C_Q in MHz in the perfect film in r²SCAN, the same here in r²SCAN, LAK and HSE06, and η here in r²SCAN", "rows": ["In 4 (5 O, was 6 O) 2.42 -175 234 232 242 0.54", "O 144 (In3Zn) 2.65 2.40 1.61 1.51 -1.72 0.95", "In 1 (5 O, was 6 O) 2.68 -266 -216 -214 -228 0.91", "Zn 54 (4 O) 2.74 21.5 24.5 25.1 24.8 0.15", "O 78 (InGaZn2) 2.89 2.49 2.52 2.35 2.71 0.60", "O 132 (In3) 2.97 4.86 5.38 4.97 5.65 0.39", "O 95 (In2Zn2) 3.04 -1.73 -1.91 -1.75 -2.14 0.66", "O 97 (Zn4) 3.06 1.66 2.59 2.45 2.65 0.69", "O 148 (In2GaZn) 3.12 -3.70 -3.57 -3.38 -3.70 0.47", "Ga 43 (4 O) 3.20 14.3 12.4 12.5 13.0 0.56", "O 149 (In2Zn2) 3.35 2.37 -2.57 -2.42 -2.73 0.84", "O 129 (In2Zn2) 3.46 1.53 1.44 -1.35 1.56 0.99", "O 133 (In4) 3.53 -1.36 -1.24 -1.14 -1.30 0.09", "O 127 (In3Zn) 3.63 1.32 1.36 1.36 1.44 0.75", "O 98 (GaZn2) 3.67 4.46 4.36 4.05 4.52 0.83", "O 119 (InGaZn2) 3.70 -1.46 -1.49 -1.38 -1.59 0.59", "Zn 58 (4 O) 3.84 -28.2 -30.0 -30.3 -31.4 0.19"]}, "run_times": ["r²SCAN ground state, with core levels and field gradients, in VASP, 2 runs (167 to 168 atoms): 575 to 646 s each on 16 vCPUs (AMD EPYC, Intel Xeon).", "LAK ground state, with core levels and field gradients, in VASP (167 atoms): 1,035 s on 16 vCPUs (Intel Xeon).", "HSE06 ground state, with core levels and field gradients, in VASP (167 atoms): 2,481 s on 16 vCPUs (Intel Xeon)."]}